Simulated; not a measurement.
{"formula": "NiMn5O12", "space_group": "C2/m", "property": "orbital make-up of the electronic states", "method": {"name": "r²SCAN+U+rVV10 (U = 2.4 eV on Ni and 1.7 eV on Mn), with Löwdin's projections of the states", "program": "our DFT code", "known_error": "In our tests on eleven compounds of Cr to Ni, VASP's U, which acts on other orbitals than our DFT code's, gave the d states 1 to 9 points more of the valence edge, in one made the lowest empty state another band's, and moved the d states' centre up by up to 0.4 eV and the anion's p down by up to 0.6 in the five where those were compared, while another choice of orbitals often changes a share by 10 to 60% of itself."}, "notes": ["Our DFT code projects the states on free atoms' orbitals, made orthogonal by Löwdin's method, and our own script averages over energy, so counts and shares are approximate.", "A shell's centre is the mean energy of the middle 80% of its filled states, over all its element's atoms, and its marks are the means around their 10% and 90% points. Its count includes its share of the bonds, so a formally empty shell has one too.", "What a shell has below the lowest energy that is counted, as in the 2s bands of N, O and F, is left out, so its count can be short.", "Energies are from the valence-band top, and states are counted down to −12 eV. A shell may have gaps between its marks, so its centre is a mean and needn't be a level. Weight in a distant band can pull a mark far out, and the centre too.", "The U lowers the filled states of the shell that it acts on and raises the empty ones, so these figures depend on its size.", "The shares of the highest filled and the lowest empty state are means over any states that are degenerate with them. Those within 0.3 eV can differ, since a flatter band nearby can outweigh that state.", "The rest of the states lies in shells that aren't named, such as most elements' outer s, or in no orbital, as between the atoms. Most metals' empty p shells aren't projected on, so their neighbours' counts and shares take in part of that weight.", "The remaining notes are on the crystal's structure and ground state.", "In our tests on oxides, the gap in r²SCAN with a U missed measured ones by 0.5 eV on average, and was about as often too wide as too narrow.", "r²SCAN+U+rVV10 can choose the wrong magnetic order, or give one to a crystal that really has none."], "structure": {"cell": {"a": 4.934, "b": 8.546, "c": 8.959, "beta": 100.58}, "sites": [["Ni", "2a", 0, 0, 0], ["Mn", "2d", 0, 0.5, 0.5], ["Mn", "4g", 0, 0.3333, 0], ["Mn", "4h", 0, 0.1666, 0.5], ["O", "4i", 0.1307, 0, 0.3921], ["O", "4i", 0.2929, 0, 0.8932], ["O", "8j", 0.1999, 0.1643, 0.1068], ["O", "8j", 0.1306, 0.3333, 0.3918]], "relaxed_in": "r²SCAN+U+rVV10 (U = 2.4 eV on Ni and 1.7 eV on Mn)", "starting_structure": "a calculated one from the Alexandria database"}, "values": {"filled_shells": {"Ni 3d": {"electrons_per_atom": 8.0, "centre_eV": -3.68, "lower_mark_eV": -5.7, "upper_mark_eV": -1.4}, "Mn 3d": {"electrons_per_atom": 4.8, "centre_eV": -3.86, "lower_mark_eV": -6.1, "upper_mark_eV": -1.4}, "O 2p": {"electrons_per_atom": 4.8, "centre_eV": -2.93, "lower_mark_eV": -5.5, "upper_mark_eV": -0.7}}, "shares_within_0.3_eV_of_the_valence_band_top_percent": {"O 2p": 84, "Mn 3d": 12, "Ni 3d": 2, "the rest": 2}, "shares_within_0.3_eV_of_the_conduction_band_bottom_percent": {"O 2p": 52, "Ni 3d": 38, "Mn 3d": 6, "the rest": 4}, "shares_of_the_highest_filled_state_percent": {"O 2p": 84, "Mn 3d": 14, "the rest": 2}, "shares_of_the_lowest_empty_state_percent": {"O 2p": 45, "Ni 3d": 32, "Mn 3d": 17, "the rest": 6}, "other_spins_edge_below_the_valence_band_top_eV": 0.2, "other_spins_edge_above_the_conduction_band_bottom_eV": 0.32, "top_and_bottom_have_opposite_spins": false}, "ground_state": {"method": "r²SCAN+U+rVV10", "program": "our DFT code", "energy_above_hull_meV_per_atom": 110, "magnetic_order": "ferromagnetic"}, "run_times": {"this_property": ["Our DFT code, r²SCAN+U+rVV10 single point with density of states (18 atoms, 108 k-points, 1,183-point k-mesh for the density of states, spin-polarised): 84 s on 16 vCPUs (AMD EPYC)."]}}